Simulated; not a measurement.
{"formula": "Ba2CaAsO6", "space_group": "Fm-3m", "property": "electric field gradients and quadrupole couplings", "method": {"name": "r²SCAN", "program": "dft", "known_error": "In our tests on 74 crystals, none a known magnet or with a U, 83 quadrupole couplings lay typically 10% from the measured ones, but small ones can be far off, and in four salts with nearly degenerate d orbitals Fe's Mössbauer splittings were mostly 1.6 to 3 times too large."}, "notes": ["The gradients are for atoms at rest. Vzz is the tensor's principal value of largest size. A coupling is the size of eQVzz/h, for the isotope's tabulated quadrupole moment Q (Stone, IAEA, INDC(NDS)-0833, 2021).", "The gradients are those of the magnetic state, whose order, uneven filling of the orbitals or slight distortion can give a site a gradient or an asymmetry that the structure's symmetry forbids. Where it makes a site's atoms differ, the largest is given. An NQR line leaves out the hyperfine field of that order, which would split it.", "The remaining notes are on the crystal's structure and ground state.", "r²SCAN can give a metal moments that are too large, or that the real one lacks, and can choose the wrong order."], "caution": "The crystal's structure or ground state is in some doubt; see the notes after the results.", "structure": {"cell": {"a": 8.249}, "sites": [["Ba", "8c", 0.25, 0.25, 0.25], ["Ca", "4a", 0, 0, 0], ["As", "4b", 0.5, 0.5, 0.5], ["O", "24e", 0.277, 0, 0]], "relaxed_in": "r²SCAN", "starting_structure": "a calculated one from the Alexandria database"}, "values": {"sites": {"Ba": {"Vzz_1e21_V_per_m2": 0.0}, "Ca": {"Vzz_1e21_V_per_m2": 0.0}, "As": {"Vzz_1e21_V_per_m2": 0.0}, "O": {"Vzz_1e21_V_per_m2": 6.77, "asymmetry": 0.0, "Vzz_axis": "along ⟨100⟩ (towards a neighbouring As)", "isotope": "17O", "quadrupole_coupling_size_MHz": 4.19, "highest_NQR_line_MHz": 1.26}}}, "ground_state": {"method": "r²SCAN", "program": "dft", "energy_above_hull_meV_per_atom": 111, "magnetic_order": "ferromagnetic"}, "notes_on_the_results": {"notes": ["Among the atoms of O, Vzz lies along 3 different directions.", "By Löwdin's projections, O's p orbital along the axis of Vzz holds 1.53 electrons, and the two across it 1.70 each on average. These counts move charge from anions to cations, so they compare only between sites with like neighbours, and to about 0.03 electron. In our tests an imbalance of under 0.2 electron followed the gradient poorly.", "The remaining notes are on the crystal's structure and ground state.", "The crystal's carriers and moments are those of holes in its anions' p bands. A functional without exact exchange spreads such holes too far, and so can a hybrid on the same symmetric structure. A real crystal would probably trap them, on single anions or in bonds between two, and not be a magnetic metal."]}, "run_times": {"this_property": ["r²SCAN single point with electric field gradients, 2 runs (10 atoms, spin-polarised): 17 s (11×11×11 k-mesh) and 32 s (14×14×14 k-mesh) on 16 vCPUs (Intel Xeon).", "r²SCAN single point (10 atoms, 9×9×9 k-mesh, spin-polarised): 40 s on 4 vCPUs (Intel Xeon).", "Together these used 16 vCPU-minutes."]}}